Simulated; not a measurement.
{"formula": "C19H15FO2", "space_group": "P-1", "property": "orbital make-up of the electronic states", "method": {"name": "r²SCAN+rVV10, with Löwdin's projections of the states", "program": "our DFT code", "known_error": "In our tests on 61 crystals, our DFT code and VASP agreed within 0.05 eV on a centre and 1 point on a share nine times in ten, but another choice of orbitals often changes a share by 10 to 60% of itself, and typically moves a centre by 0.1 eV, or by 0.3 for an early metal's d and 0.7 for a metal's p."}, "notes": ["Our DFT code projects the states on free atoms' orbitals, made orthogonal by Löwdin's method, and our own script averages over energy, so counts and shares are approximate.", "A shell's centre is the mean energy of the middle 80% of its filled states, over all its element's atoms, and its marks are the means around their 10% and 90% points. Its count includes its share of the bonds, so a formally empty shell has one too.", "Energies are from the valence-band top, and states are counted down to −12 eV. A shell may have gaps between its marks, so its centre is a mean and needn't be a level. Weight in a distant band can pull a mark far out, and the centre too.", "The shares of the highest filled and the lowest empty state are means over any states that are degenerate with them. Those within 0.3 eV can differ, since a flatter band nearby can outweigh that state.", "The rest of the states lies in shells that aren't named, such as most elements' outer s, or in no orbital, as between the atoms.", "The remaining notes are on the crystal's structure and ground state.", "In a crystal of molecules, the gap in r²SCAN+rVV10 was typically 35 to 45% narrower than by G₀W₀ in our tests."], "caution": "Some of these results are doubtful; see the notes after them.", "structure": {"cell": {"a": 7.439, "b": 10.08, "c": 10.57, "alpha": 114.09, "beta": 92.22, "gamma": 102.49}, "sites": [["C", "2i", 0.0047, 0.4887, 0.2227], ["C", "2i", 0.0248, 0.2316, 0.4087], ["C", "2i", 0.0341, 0.9245, 0.7123], ["C", "2i", 0.0418, 0.894, 0.0709], ["C", "2i", 0.0535, 0.6191, 0.7217], ["C", "2i", 0.0829, 0.3516, 0.3554], ["C", "2i", 0.0874, 0.0265, 0.192], ["C", "2i", 0.1272, 0.4875, 0.8603], ["C", "2i", 0.1375, 0.1973, 0.9597], ["C", "2i", 0.1694, 0.2355, 0.5179], ["C", "2i", 0.193, 0.5703, 0.2512], ["C", "2i", 0.2102, 0.0263, 0.7408], ["C", "2i", 0.2457, 0.6921, 0.7472], ["C", "2i", 0.2615, 0.1585, 0.8648], ["C", "2i", 0.2647, 0.4337, 0.3796], ["C", "2i", 0.3108, 0.5638, 0.8862], ["C", "2i", 0.32, 0.5441, 0.3296], ["C", "2i", 0.3412, 0.0057, 0.6365], ["C", "2i", 0.371, 0.6659, 0.8276], ["H", "2i", 0.0794, 0.406, 0.9017], ["H", "2i", 0.0966, 0.7472, 0.5394], ["H", "2i", 0.1047, 0.1602, 0.563], ["H", "2i", 0.1452, 0.8663, 0.0015], ["H", "2i", 0.1788, 0.2995, 0.056], ["H", "2i", 0.217, 0.3485, 0.6021], ["H", "2i", 0.2341, 0.6531, 0.2099], ["H", "2i", 0.2893, 0.1991, 0.4724], ["H", "2i", 0.2965, 0.7699, 0.7025], ["H", "2i", 0.3697, 0.4113, 0.4364], ["H", "2i", 0.3992, 0.2314, 0.8838], ["H", "2i", 0.4105, 0.5435, 0.9493], ["H", "2i", 0.4127, 0.9205, 0.3927], ["H", "2i", 0.4646, 0.6063, 0.3514], ["H", "2i", 0.5166, 0.7237, 0.8452], ["O", "2i", 0.2912, 0.9233, 0.5106], ["O", "2i", 0.4873, 0.9119, 0.3127], ["F", "2i", 0.2613, 0.1147, 0.2162]], "relaxed_in": "r²SCAN+rVV10", "starting_structure": "a measured one from the Crystallography Open Database"}, "values": {"filled_shells": {"C 2p": {"electrons_per_atom": 2.8, "centre_eV": -4.8, "lower_mark_eV": -9.3, "upper_mark_eV": -1.1}, "H 1s": {"electrons_per_atom": 0.7, "centre_eV": -5.69, "lower_mark_eV": -10.1, "upper_mark_eV": -2.9}, "O 2p": {"electrons_per_atom": 4.6, "centre_eV": -4.63, "lower_mark_eV": -8.8, "upper_mark_eV": -1.7}, "F 2p": {"electrons_per_atom": 5.3, "centre_eV": -6.08, "lower_mark_eV": -9.5, "upper_mark_eV": -3.3}}, "shares_within_0.3_eV_of_the_valence_band_top_percent": {"C 2p": 97, "H 1s": 1, "the rest": 1}, "shares_within_0.3_eV_of_the_conduction_band_bottom_percent": {"C 2p": 79, "O 2p": 16, "H 1s": 1, "the rest": 5}, "shares_of_the_highest_filled_state_percent": {"C 2p": 97, "H 1s": 1, "the rest": 1}, "shares_of_the_lowest_empty_state_percent": {"C 2p": 78, "O 2p": 16, "H 1s": 1, "the rest": 5}}, "ground_state": {"method": "r²SCAN+rVV10", "program": "our DFT code", "energy_above_hull_meV_per_atom": 177, "magnetic_order": "none"}, "notes_on_the_results": {"notes": ["What a shell has below the lowest energy that is counted, as in the 2s bands of N, O and F, is left out, so its count can be short. That limit may run through a band here, so the marks and centres of H 1s may depend on it.", "The remaining notes are on the crystal's structure and ground state.", "Its volume ends 7% smaller than in the measured structure from which it began. The calculation leaves out thermal and zero-point expansion."]}, "run_times": {"this_property": ["Our DFT code, r²SCAN+rVV10 single point with density of states (74 atoms, 36 k-points, 336-point k-mesh for the density of states): 6.8 min on 16 vCPUs (Intel Xeon)."]}}